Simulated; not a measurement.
{"property": "formation energy and charge levels of a defect in a 2D semiconductor or insulator", "host": "monolayer h-BN (honeycomb)", "formula": "BN", "defect": "Mg on a site of B beside an adatom of H", "symbol": "Mg_B–H_ad", "series": ["Atoms on a site of B, beside an adatom of H, in monolayer h-BN, with what is put in changing", "Monolayers with Mg on the site of a cation beside H as an adatom, with the host changing"], "method": "Plane-wave PAW DFT in our DFT code, on a free-standing monolayer that repeats only in its plane, with no symmetry and no vibrations. r²SCAN+rVV10 made 91 rough relaxations in a cell of 50 sites at one k-point, from different sites, remade bonds, random moves and net spins, and from the lowest neutral shapes among 120 relaxations in a learned potential. The search had no starts from the learned potential PET-MAD. In 3,051 other cases its starts gave a neutral form over 0.1 eV (4% of a typical gap) below the other first starts' in 1.0%, and such a form of another defect in 2.4%. That test covered only neutral states. r²SCAN+rVV10 relaxed the lowest few at each charge in the main cell of 162 sites at Γ, and HSE06, which has no dispersion here, relaxed the lowest few of those, and each charge's shape at the next. r²SCAN+rVV10 also tried HSE06's lowest. rev-vdW-DF2 relaxed only r²SCAN+rVV10's lowest, or failing that HSE06's. Each of these three functionals has its own lattice, which is held. Forces were brought under 0.025 eV/Å. The charges from −2 to +2 were tried. The screened hybrid is a single point on HSE06's structure. It is r²SCAN with a share of exact exchange that follows the sheet's calculated screening, from 18% at short range to 100% at long range. Spin–orbit coupling is only in the values that name it, which are single points with any moment along the normal. Each listed charge's lowest state in the main cell was tested by our DFT code's search for lower electronic states. A charged cell is corrected to a lone defect by our own form of the dielectric-slab correction (after Komsa and others, Phys. Rev. X 4, 031044), with r²SCAN+rVV10's static polarisabilities and the far atoms' potentials.", "lab_check_and_known_error": "This kind missed its lab check for levels, sites and ionisation energies, and passed it for the type of doping. The levels were measured by tunnelling in Mo and W dichalcogenides on substrates, while these sheets are free, and are themselves uncertain by 0.1 to 0.35 eV. With spin–orbit shifts added, HSE06's one-electron levels missed 21 measured depths by 0.30 eV on average (14% of the gap, against a mark of 10%), mostly by being shallower, and ordered 87% of clearly different pairs rightly. Its charge transition levels missed 12 by 0.29 eV (15%), the screened hybrid's by 0.27 (14%), and both ordered only 55% rightly. HSE06 had the measured type of doping in 24 of 26 cases, and the site, shape or spin in 10 of 14, some of them measured on thicker crystals, and two hosts' ionisation energies missed by 3% on average. Before doubtful measurements were set aside those were 25 of 29, 10 of 15 and, for three hosts, 6%. No formation energy was checked against a measurement. In r²SCAN+rVV10, and mostly in Mo and W dichalcogenides, a cell about twice as large moved formation energies and levels by 0.02 eV on average (under 1% of the mean energy or gap), though a shallow carrier's can move by 0.2. In that functional VASP repeated 49 formation energies to 0.02 eV on average (0.7% of their mean size), and 99 levels to under 0.01 eV (0.3% of the gap). In 59 cases from across this kind, a search with three times the starts found an HSE06 state that was over 0.1 eV lower (4% of a typical gap) at 10 of 195 charges, by up to 0.85 eV, though at none in a Mo or W dichalcogenide.", "definitions": "A defect counts as named while its guests stay near their sites and no other atom leaves its own by most of a bond. Other defects of the same atoms, such as swaps, weren't searched in full. Charge transition levels are thermodynamic, between the lowest shapes and spins found at each charge, and include the weakly screened energy of charging a sheet in vacuum. Of the band gaps, only the screened hybrid's and G₀W₀'s have that energy too, so a level just beyond another method's edge (a negative depth) can be inside a free sheet's gap. The screened hybrid's depths can be a few tenths of an eV too large, as its gap is mostly wider than G₀W₀'s and lacks spin–orbit coupling. A substrate or a dielectric would narrow the gap, and make donors and acceptors shallower. A carrier spreads over the cell if its mean weight on the outer half of the atoms is over 60% of that on all. A charge that is only such a carrier isn't counted, and a method that doesn't hold a charge has no value for its levels. A defect that is positive at mid-gap acts as a donor, and one that is negative as an acceptor, while a neutral one may still be a deep trap. There two charges are given where a level lies within 0.1 eV, and a neutral defect's spread carrier counts as given up. The screening length is 2π times the in-plane polarisability. One-electron levels are Kohn–Sham eigenvalues above that method's valence band, aligned by the far atoms with no charge correction. They're among the ten bands on either side of the last filled one, less those that spread over the cell. Without spin or spin–orbit coupling each holds two electrons. HSE06's solid reservoirs have r²SCAN+rVV10's cells, which are scaled to its own minimum unless they hold layers, chains or molecules. In a limit that is rich in one of the host's elements, the monolayer sets the other's, and no further compound is considered. A method in which the monolayer is unstable against its elements has no such limits. Heights count from the bent sheet, and nearest atoms are in Å from the defect's middle, with z along the normal. Moments are Hirshfeld's. A small v is a vacancy.", "notes": ["The bottom of this sheet's conduction band is a weakly bound state near the vacuum level, so depths from it are less sure.", "Mg_B–H_ad(+1) bends or strains the whole cell, so its energy depends on the cell's size.", "Mg_B–H_ad(-1) bends or strains the whole cell, so its energy depends on the cell's size.", "Mg_B–H_ad(-2) bends or strains the whole cell, so its energy depends on the cell's size.", "At the charge +2, HSE06 didn't hold a further hole at the defect."], "host_values": {"lattice_constants_Å": {"HSE06": [2.495], "r²SCAN+rVV10": [2.499], "rev-vdW-DF2": [2.509]}, "bonds_in_HSE06_Å": {"B–N": [1.44]}, "band_gap_eV": {"HSE06": 5.67, "screened hybrid": 7.72, "r²SCAN+rVV10": 5.21, "rev-vdW-DF2": 4.36, "r²SCAN+rVV10 with spin–orbit coupling": 5.21, "G₀W₀ from r²SCAN, on HSE06's structure": 7.34}, "valence_band_from_the_vacuum_eV": {"HSE06": -6.57, "screened hybrid": -7.85, "r²SCAN+rVV10": -6.04, "rev-vdW-DF2": -5.97, "r²SCAN+rVV10 with spin–orbit coupling": -6.04}, "static_screening_length_in_r²SCAN+rVV10_Å": 8.6, "formation_energy_eV_per_formula_unit": {"HSE06": -2.67, "r²SCAN+rVV10": -2.69, "rev-vdW-DF2": -2.55}}, "formation_energy_when_neutral_eV": {"caution": "Some of these results are doubtful; see the notes after them.", "from hcp Mg, H₂ gas and α-B": {"HSE06": 3.84, "r²SCAN+rVV10": 3.65, "rev-vdW-DF2": 3.56}, "on the two limits": "They are lower bounds, since a guest's own compounds with the host's elements may form first, which can raise them by several eV.", "B-rich, with Mg from hcp Mg and H from H₂ gas": {"HSE06": 3.84, "r²SCAN+rVV10": 3.65, "rev-vdW-DF2": 3.56}, "N-rich, with Mg from hcp Mg and H from H₂ gas": {"HSE06": 1.17, "r²SCAN+rVV10": 0.96, "rev-vdW-DF2": 1.01}, "notes_on_the_results": {"caution": ["The defect bends or strains the whole cell, so its energies depend on the cell's size, and a substrate would change them."]}}, "energy_to_part_it_into_its_two_neutral_defects_eV": {"HSE06": 4.59, "r²SCAN+rVV10": 4.33, "rev-vdW-DF2": 4.24}, "charge_with_the_Fermi_level_at_mid_gap": {"HSE06": "0", "screened hybrid": "0", "r²SCAN+rVV10": "0", "rev-vdW-DF2": "0"}, "charges_stable_within_the_gap": {"HSE06": [0, -1], "screened hybrid": [1, 0, -1, -2]}, "charge_transition_levels": [{"transition": "(+1/0)", "from_the_vacuum_eV": {"HSE06": -6.89, "screened hybrid": -7.01, "r²SCAN+rVV10": -6.47, "rev-vdW-DF2": -6.44, "r²SCAN+rVV10 with spin–orbit coupling": -6.47}, "above_the_valence_band_eV": {"HSE06": -0.33, "screened hybrid": 0.83, "r²SCAN+rVV10": -0.43, "rev-vdW-DF2": -0.47, "r²SCAN+rVV10 with spin–orbit coupling": -0.43}, "below_the_conduction_band_eV": {"HSE06": 5.99, "screened hybrid": 6.89, "r²SCAN+rVV10": 5.64, "rev-vdW-DF2": 4.83, "r²SCAN+rVV10 with spin–orbit coupling": 5.64}}, {"transition": "(0/-1)", "from_the_vacuum_eV": {"HSE06": -2.16, "screened hybrid": -2.2, "r²SCAN+rVV10": -2.22, "rev-vdW-DF2": -2.44, "r²SCAN+rVV10 with spin–orbit coupling": -2.22}, "above_the_valence_band_eV": {"HSE06": 4.41, "screened hybrid": 5.65, "r²SCAN+rVV10": 3.82, "rev-vdW-DF2": 3.54, "r²SCAN+rVV10 with spin–orbit coupling": 3.82}, "below_the_conduction_band_eV": {"HSE06": 1.26, "screened hybrid": 2.07, "r²SCAN+rVV10": 1.38, "rev-vdW-DF2": 0.83, "r²SCAN+rVV10 with spin–orbit coupling": 1.38}}, {"transition": "(-1/-2)", "from_the_vacuum_eV": {"HSE06": -0.29, "screened hybrid": -0.28, "r²SCAN+rVV10": -0.39, "rev-vdW-DF2": -0.68, "r²SCAN+rVV10 with spin–orbit coupling": -0.39}, "above_the_valence_band_eV": {"HSE06": 6.28, "screened hybrid": 7.57, "r²SCAN+rVV10": 5.65, "rev-vdW-DF2": 5.29, "r²SCAN+rVV10 with spin–orbit coupling": 5.65}, "below_the_conduction_band_eV": {"HSE06": -0.61, "screened hybrid": 0.15, "r²SCAN+rVV10": -0.45, "rev-vdW-DF2": -0.93, "r²SCAN+rVV10 with spin–orbit coupling": -0.45}}], "agreement_of_the_methods": "HSE06, r²SCAN+rVV10 and rev-vdW-DF2 agree on the sign of the formation energy from the elements, and span 0.28 eV, or 7% of the largest. HSE06, screened hybrid, r²SCAN+rVV10 and rev-vdW-DF2 agree on its charge at mid-gap. From the vacuum, the 4 functionals' (+1/0) levels span 0.57 eV, or 10% of HSE06's gap. From the vacuum, the 4 functionals' (0/-1) levels span 0.28 eV, or 5% of HSE06's gap. From the vacuum, the 4 functionals' (-1/-2) levels span 0.40 eV, or 7% of HSE06's gap.", "states": [{"charge": 1, "method": "HSE06", "net_spin_μB": 1, "structure": "One Mg lies 1.35 Å along the normal and 0.17 Å sideways from a site of B, with 3 N at 1.92, 1.97 and 2.09 Å. One H lies 0.64 Å along the normal and 0.64 Å sideways from a site of B, with 1 N at 1.02 Å. The sheet bends by 0.6 Å across the cell. The Mg and the H are 2.11 Å apart.", "largest_moments_μB": ["N 0.49", "N 0.15"], "Bader_charges_e": ["Mg +1.71", "H +0.42"], "one_electron_levels_in_the_gap_eV": {"HSE06": ["3.05: up, empty, 76% on Mg, 15% on N, 8% on B", "5.36: up, empty, 61% on B, 27% on N, 10% on Mg", "5.51: up, empty, 47% on B, 32% on N, 21% on Mg", "5.65: up, empty, 58% on B, 33% on N, 6% on Mg", "0.46: down, empty, 81% on N, 15% on B", "3.06: down, empty, 76% on Mg, 15% on N, 8% on B", "5.38: down, empty, 59% on B, 28% on N, 11% on Mg", "5.51: down, empty, 46% on B, 32% on N, 21% on Mg", "5.65: down, empty, 58% on B, 33% on N, 7% on Mg"], "r²SCAN+rVV10 with spin–orbit coupling": ["0.08: empty", "3.15 (×2): empty", "4.98 (×2): empty", "5.13 (×2): empty"]}, "charge_correction_eV": 0.98, "nearest_atoms": ["Mg -0.01 -0.10 1.86", "H 0.02 0.37 -0.20", "N -0.02 1.26 0.28", "N 1.37 -1.06 0.92", "N -1.45 -1.06 0.92", "B 1.28 1.94 0.28", "B -1.30 1.94 0.20", "B -2.57 -0.27 0.42", "B 2.52 -0.30 0.52", "B 1.27 -2.45 0.65", "B -1.29 -2.48 0.62", "N 2.48 1.17 0.38", "N -2.52 1.17 0.24", "N -0.02 -3.15 0.60"]}, {"charge": 0, "method": "HSE06", "net_spin_μB": 0, "structure": "One Mg lies 1.26 Å along the normal and 0.14 Å sideways from a site of B, with 3 N at 1.90 (×2) and 2.10 Å and 1 H at 2.04 Å. One H lies 0.66 Å along the normal and 0.59 Å sideways from a site of B, with 1 N at 1.02 Å and 1 Mg at 2.04 Å. The sheet bends by 0.8 Å across the cell. The Mg and the H are 2.04 Å apart.", "Bader_charges_e": ["Mg +1.69", "H +0.43"], "one_electron_levels_in_the_gap_eV": {"HSE06": ["0.14: filled, 86% on N, 11% on B", "0.25: filled, 83% on N, 14% on B", "4.02: empty, 72% on Mg, 17% on N, 10% on B"], "r²SCAN+rVV10 with spin–orbit coupling": ["0.17 (×2): filled", "0.32 (×2): filled", "3.52 (×2): empty", "5.19 (×2): empty"]}, "nearest_atoms": ["Mg -0.09 0.05 1.87", "H 0.30 -0.18 -0.12", "N 1.11 -0.64 0.29", "N -0.15 1.78 1.08", "N -1.62 -0.76 1.08", "B 1.04 -2.09 0.30", "B 2.33 0.15 0.30", "B -1.53 -2.07 0.59", "B 1.03 2.36 0.59", "B -2.73 0.07 0.78", "B -1.43 2.33 0.78", "N -0.23 -2.77 0.40", "N 2.28 1.58 0.40", "N -2.69 1.55 0.77"]}, {"charge": -1, "method": "HSE06", "net_spin_μB": 1, "structure": "One Mg lies 1.60 Å along the normal and 0.06 Å sideways from a site of B, with 3 N at 2.01 (×2) and 2.43 Å. One H lies 0.43 Å along the normal and 0.51 Å sideways from a site of B, with 1 N at 1.02 Å. The sheet bends by 0.7 Å across the cell. The Mg and the H are 2.15 Å apart.", "largest_moments_μB": ["Mg 0.80"], "Bader_charges_e": ["Mg +0.91", "H +0.46"], "one_electron_levels_in_the_gap_eV": {"HSE06": ["0.23 (×2): up, filled, 86% on N, 12% on B", "0.89: up, filled, 82% on N, 13% on B", "1.23: up, filled, 78% on N, 17% on B", "3.81: up, filled, 80% on Mg, 12% on N, 7% on B", "0.25 (×2): down, filled, 86% on N, 13% on B", "0.92: down, filled, 82% on N, 13% on B", "1.25: down, filled, 78% on N, 17% on B"], "r²SCAN+rVV10 with spin–orbit coupling": ["0.26 (×3): filled", "0.29: filled", "0.95 (×2): filled", "1.36 (×2): filled", "3.45: filled", "4.81: empty"]}, "charge_correction_eV": 0.96, "nearest_atoms": ["Mg -0.11 0.07 2.16", "H 0.28 -0.16 0.06", "N 1.15 -0.66 0.22", "N -0.12 1.69 0.97", "N -1.52 -0.74 0.97", "B 2.35 0.11 0.27", "B 1.08 -2.09 0.27", "B 1.06 2.30 0.55", "B -1.46 -2.07 0.54", "B -1.37 2.28 0.70", "B -2.66 0.05 0.70", "N 2.33 1.55 0.36", "N -0.18 -2.79 0.36", "N -2.65 1.53 0.69"], "next_states_found": [{"higher_by_eV": {"HSE06": 1.7}, "net_spin_μB": 1, "structure": "One Mg lies 1.53 Å along the normal and 0.06 Å sideways from a site of B, with 1 H at 1.76 Å and 3 N at 2.00 and 2.09 (×2) Å. One H lies 3.28 Å from the sheet's middle plane, leaning from its nearest atom, with 1 Mg at 1.76 Å. The sheet bends by 0.8 Å across the cell. The Mg and the H are 1.76 Å apart."}]}, {"charge": -2, "method": "HSE06", "net_spin_μB": 0, "structure": "One Mg lies 1.42 Å along the normal from a site of B, with 1 H at 1.83 Å and 3 N at 2.01 Å. One H lies 3.25 Å from the sheet's middle plane, in line with a site of B along the normal, with 1 Mg at 1.83 Å. The sheet bends by 1.1 Å across the cell. The Mg and the H are 1.83 Å apart.", "Bader_charges_e": ["Mg +1.67", "H -0.85"], "one_electron_levels_in_the_gap_eV": {"HSE06": ["0.04: filled, 83% on N, 17% on B", "0.30: filled, 83% on N, 17% on B", "0.35 (×2): filled, 80% on N, 19% on B", "1.01 (×2): filled, 79% on N, 17% on B", "1.54: filled, 79% on N, 13% on B, 5% on H", "2.26 (×2): filled, 80% on N, 18% on B", "2.49: filled, 79% on H, 11% on N, 7% on Mg"], "r²SCAN+rVV10 with spin–orbit coupling": ["0.19 (×2): filled", "0.32 (×2): filled", "0.37 (×4): filled", "1.05 (×4): filled", "1.53 (×2): filled", "2.36 (×4): filled", "2.41 (×2): filled"]}, "charge_correction_eV": 3.89, "nearest_atoms": ["Mg 0.00 0.00 2.43", "H 0.00 -0.01 4.26", "N 0.00 1.68 1.32", "N 1.44 -0.82 1.30", "N -1.44 -0.82 1.29", "B 1.30 -2.14 0.88", "B -1.30 -2.14 0.88", "B -2.51 -0.04 0.89", "B 2.52 -0.03 0.90", "B -1.22 2.21 0.91", "B 1.22 2.22 0.92"], "next_states_found": [{"higher_by_eV": {"HSE06": 1.62}, "net_spin_μB": 0, "structure": "One Mg lies 1.57 Å along the normal and 0.07 Å sideways from a site of B, with 3 N at 2.00 (×2) and 2.38 Å. One H lies 0.45 Å along the normal and 0.51 Å sideways from a site of B, with 1 N at 1.02 Å. The sheet bends by 0.7 Å across the cell. The Mg and the H are 2.14 Å apart."}]}], "lowest_neutral_shapes_of_the_search": [{"method": "r²SCAN+rVV10, roughly, in the small cell", "above_the_lowest_eV": 0.0, "net_spin_μB": 0, "structure": "One Mg lies 1.24 Å along the normal and 0.20 Å sideways from a site of B, with 3 N at 1.90 (×2) and 2.10 Å. One H lies 0.72 Å along the normal and 0.58 Å sideways from a site of B, with 1 N at 1.02 Å. The sheet bends by 0.5 Å across the cell. The Mg and the H are 2.08 Å apart."}, {"method": "r²SCAN+rVV10, roughly, in the small cell", "above_the_lowest_eV": 0.74, "net_spin_μB": 0, "structure": "One Mg lies 1.14 Å along the normal and 0.08 Å sideways from a site of B, with 3 N at 1.88 (×2) and 1.98 Å. One H lies 1.55 Å from the sheet's middle plane, leaning from its nearest atom, with 1 N at 1.02 Å. The sheet bends by 0.8 Å across the cell. The Mg and the H are 2.60 Å apart."}, {"method": "r²SCAN+rVV10, roughly, in the small cell", "above_the_lowest_eV": 1.61, "net_spin_μB": 0, "structure": "One Mg lies 1.14 Å along the normal from a site of B, with 3 N at 1.88 and 1.90 (×2) Å. One H lies 1.19 Å from the sheet's middle plane, in line with a site of N along the normal, with 1 N at 1.03 Å. The sheet bends by 0.7 Å across the cell. The Mg and the H are 3.75 Å apart."}], "run_times": ["r²SCAN+rVV10 single point in our DFT code (50 atoms): 9 s on 4 vCPUs (AMD EPYC).", "r²SCAN+rVV10 rough relaxations of the search, up to eight in turn, in our DFT code, 14 runs (51 atoms): 45 to 1,346 s each on 4 vCPUs (AMD EPYC 9755).", "relaxations with a learned potential, and not DFT (51 atoms): 3 s on one shared H100.", "r²SCAN+rVV10 single point in our DFT code, 6 runs (162 to 163 atoms): 28 to 140 s each on 16 vCPUs (AMD EPYC, AMD EPYC 9755).", "r²SCAN+rVV10 relaxation in our DFT code, 6 runs (163 atoms): 134 to 559 s each on 16 vCPUs (AMD EPYC 9755).", "HSE06 single point in our DFT code (162 atoms): 16 s on one H200.", "HSE06 relaxation in our DFT code, 10 runs (163 atoms): 13 to 42 s each on one H100.", "HSE06 search for a lower electronic state in our DFT code, 4 runs (163 atoms): 29 to 35 s each on one H100.", "r²SCAN+rVV10 search for a lower electronic state in our DFT code, 4 runs (163 atoms): 174 to 246 s each on 16 vCPUs (AMD EPYC 9755, Intel Xeon Platinum 8488C).", "screened hybrid single point in our DFT code (162 atoms): 33 s on one H200.", "screened hybrid single point with a search for a lower electronic state in our DFT code, 4 runs (163 atoms): 44 to 92 s each on one H100.", "rev-vdW-DF2 single point in our DFT code (162 atoms): 27 s on 16 vCPUs (AMD EPYC).", "rev-vdW-DF2 relaxation with a search for a lower electronic state in our DFT code, 4 runs (163 atoms): 146 to 465 s each on 16 vCPUs (AMD EPYC 9755).", "r²SCAN+rVV10 spin–orbit single point in our DFT code (162 atoms): 14 s on one H200.", "r²SCAN+rVV10 spin–orbit single point with a search for a lower electronic state in our DFT code, 4 runs (163 atoms): 11 to 35 s each on one H100."]}